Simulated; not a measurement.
{"formula": "MgSeO4·H2O", "space_group": "C2/c", "property": "band gap under pressure", "method": {"name": "r²SCAN, from cells of slightly less and more volume with the shape and atoms relaxed, at 0 K", "program": "dft", "known_error": "In our tests of r²SCAN on nine mostly stiff crystals without moments, the gap's dE/d ln V was on average 1.0 eV from the measured one and its dE/dP 7 meV per GPa, though a soft crystal's error per GPa can be many times that."}, "notes": ["The remaining notes are on the crystal's structure and ground state.", "The gap in r²SCAN is typically 20 to 30% too narrow, by our tests."], "values": {"gap_slope_with_pressure_meV_per_GPa": 46.5, "gap_slope_with_log_volume_eV": -2.2, "least_direct_gap_slope_with_log_volume_eV": -2.2, "hydrostatic_bulk_modulus_GPa": 47.4}, "structure": {"cell": {"a": 6.954, "b": 8.146, "c": 7.629, "beta": 116.55}, "sites": [["Mg", "4c", 0.25, 0.25, 0], ["H", "8f", 0.0807, 0.0514, 0.7026], ["Se", "4e", 0, 0.4162, 0.25], ["O", "4e", 0, 0.8759, 0.25], ["O", "8f", 0.0176, 0.3029, 0.0815], ["O", "8f", 0.2165, 0.4669, 0.8496]], "relaxed_in": "r²SCAN", "starting_structure": "a calculated one from the Materials Project"}, "ground_state": {"method": "r²SCAN", "program": "dft", "energy_above_hull_meV_per_atom": 0, "band_gap_eV": 4.56, "magnetic_order": "none"}, "notes_on_the_results": {"notes": ["With 2% less and more volume (steps of 0.02 in ln V), and the shape and atoms relaxed, the pressure changes by +0.99 and −0.90 GPa, which is a bulk modulus of 47.4 GPa. Each 1% of volume changes a by 0.23%, b by 0.31% and c by 0.29%, and the angles too.", "The r²SCAN gap changes by +44 meV when squeezed and by −44 meV when stretched, so dE/d ln V is −2.20 eV and dE/dP is 46.5 meV per GPa.", "The gap stays direct, so the least direct gap has nearly the same slope."]}, "run_times": {"this_property": ["r²SCAN relaxation in a fixed cell, 7 runs (18 atoms, 243 k-points): from 10 s (2 steps) to 24 s (5 steps) on 16 vCPUs (AMD EPYC), summing to 1.9 min.", "r²SCAN single point with band energies, 3 runs (18 atoms, 48 k-points): from 7 s (bands at 55 k-points) to 7 s (bands at 53 k-points) on 16 vCPUs (AMD EPYC), summing to 21 s.", "Together these used 37 vCPU-minutes."]}}